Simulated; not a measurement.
{"formula": "HfVMn4", "space_group": "R3m", "property": "magnetic moments under pressure", "method": {"name": "r²SCAN, from cells of slightly less and more volume with the shape and atoms relaxed, at 0 K", "program": "dft", "known_error": "In our tests of r²SCAN on three strongly magnetic metals, the net moment's fall with pressure was within 12% of the measured one in two of them, but three times too small in YFe₂, and in 29 crystals whose d ln m/d ln V was 1 or more, another meta-GGA found no magnetic order in half, and typically differed by a factor of two in the rest."}, "notes": ["r²SCAN can give V, Cr or Mn moments that are too large, or that the real metal lacks, and may then make it far too soft. In one test, on ten metals in which a third or more of the atoms were of those elements and had at least 1 μB, three bulk moduli were 24 to 43% below the measured ones, and the rest within 18%.", "The values leave out spin–orbit coupling.", "The remaining notes are on the crystal's structure and ground state.", "r²SCAN can give a metal moments that are too large, or that the real one lacks, and can choose the wrong order.", "r²SCAN's large moments on Mn made several metals' volumes over 5% too large in our tests."], "values": {"log_moment_slope_with_log_volume": 1.57, "hydrostatic_bulk_modulus_GPa": 72.1}, "structure": {"cell": {"a": 5.117, "c": 11.791}, "sites": [["Hf", "3a", 0, 0, 0], ["V", "3a", 0, 0, 0.2547], ["Mn", "3a", 0, 0, 0.6282], ["Mn", "9b", 0.1669, 0.8331, 0.4614]], "relaxed_in": "r²SCAN", "starting_structure": "a calculated one from the Alexandria database"}, "ground_state": {"method": "r²SCAN", "program": "dft", "energy_above_hull_meV_per_atom": 140, "magnetic_order": "ferrimagnetic"}, "notes_on_the_results": {"notes": ["With 2% less and more volume (steps of 0.02 in ln V), and the shape and atoms relaxed, in the same magnetic order, the pressure changes by +1.34 and −1.54 GPa, which is a bulk modulus of 72.1 GPa. Each 1% of volume changes a by 0.31% and c by 0.38%.", "The integral of the spin density's size, which is 2.61 μB per atom, changes by −3.44% when squeezed and by +2.85% when stretched, so d ln m/d ln V is 1.57. The net moment changes by −0.188 and +0.112 μB per formula unit.", "The remaining notes are on the crystal's structure and ground state.", "The crystal's relaxation began in space group F-43m with 6 atoms in the primitive cell, and didn't keep that symmetry."]}, "run_times": {"this_property": ["r²SCAN relaxation in a fixed cell, 5 runs (6 atoms, 10×10×10 k-mesh, spin-polarised): from 20 s (1 step) to 50 s (4 steps) on 16 vCPUs (Intel Xeon), summing to 2.9 min."]}}